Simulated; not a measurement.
{"formula": "VSi2", "space_group": "P6_422", "property": "the formation energy and the cohesive energy", "method": {"name": "the RPA on formation and cohesion, starting from the crystal as relaxed in r²SCAN", "program": "VASP 6.6.1", "as_run": ["VASP calculated the energy by the RPA, with exact exchange, on r²SCAN's orbitals, for the structure that r²SCAN relaxed, and moved no atom."], "by_quantity": ["formation energy: RPA"], "in_general": "Exact exchange plus correlation in the random-phase approximation (RPA), on r²SCAN's orbitals, for the relaxed crystal, its elements and most free atoms, without vibrations. It takes metals and magnets. In our tests it missed 41 measured formation enthalpies by 0.05 eV per atom on average, and r²SCAN by 0.07. Twelve light insulators' cohesive energies were 0.1 to 0.4 eV per atom below the measurements in Goldzak et al. (2022). VASP gives the exchange and correlation energies. In a second check, our DFT code repeats them for the crystal and most elements, but no free atom. Our own scripts combine and extrapolate runs with several cutoffs, k-meshes, boxes and frozen cores.", "caveats": ["The error is judged from the changes with the k-mesh and from tests against a second program. It leaves out the RPA's own error.", "The RPA's orbitals, r²SCAN's and not PBEsol's, were chosen here partly because they matched measured energies and volumes slightly better, in tests that may have included this crystal."]}, "notes": ["VASP calculated the energy by the RPA, with exact exchange, on r²SCAN's orbitals, for the structure that r²SCAN relaxed, and moved no atom.", "The error is judged from the changes with the k-mesh and from tests against a second program. It leaves out the RPA's own error. Between two forms of one formula the elements cancel, which usually leaves an error of 0.01 to 0.025 eV per atom. The calculations went as far as 48 k-points for VSi₂."], "structure": {"cell": {"a": 4.53, "c": 6.325}, "sites": [["V", "3c", 0.5, 0, 0], ["Si", "6i", 0.1626, 0.3252, 0]], "relaxed_in": "r²SCAN", "starting_structure": "a measured one from the Crystallography Open Database"}, "values": {"formation_energy_by_the_RPA_in_eV_per_atom": -0.4, "cohesive_energy_by_the_RPA_in_eV_per_atom": null}, "notes_on_the_results": {"notes": ["Formation energy by the RPA: −0.40 ± 0.03 eV per atom, from bcc V (space group Im-3m) and Si (space group Fd-3m), whose energies were found beforehand. Solid V and Si are as r²SCAN+rVV10 relaxed them.", "r²SCAN itself gives a formation energy of −0.465 eV per atom.", "There is no cohesive energy by the RPA, since this set-up has no energy for a free atom of V. r²SCAN itself gives a cohesive energy of 5.13 eV per atom.", "VSi₂ was run without spin, as is any gapless alloy with at most 0.5 μB on an atom and a net 0.15 per atom, and the error has no allowance for its moments."], "on_the_method": {"uncertainty_of_the_calculation": {"formation energy": "0.03 eV per atom"}}}, "run_times": {"this_calculation": ["Choice of k-meshes: 1 s on 4 vCPUs (AMD EPYC).", "VASP, r²SCAN ground state (9 atoms, 3,888 k-points): 4.7 min on 16 vCPUs (AMD EPYC).", "VASP, RPA@r²SCAN total energy with its ground state (9 atoms, 2×2×2 k-mesh, 460 eV cutoff, all bands, 307 eV response cutoff): 8.9 min on 32 vCPUs (Intel Xeon).", "VASP, EXX@r²SCAN energy with its ground state, 2 runs (9 atoms, 18 k-points): 48 s to 2.9 min each on 16 vCPUs.", "VASP, RPA@r²SCAN total energy at reduced cutoffs with its ground state, 2 runs (9 atoms, 380 eV cutoff, bands to 220 eV, 150 eV response cutoff): 1.9 min (2×2×2 k-mesh) and 5.8 min (3×3×3 k-mesh) on 16 vCPUs.", "VASP, RPA@r²SCAN total energy at reduced cutoffs with its ground state (9 atoms, 48 k-points, 380 eV cutoff, bands to 220 eV, 150 eV response cutoff): 11 min on 32 vCPUs (AMD EPYC).", "Together these used 15 vCPU-hours."]}}